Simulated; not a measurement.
{"fragment": "BOC(CH3)(CHC(CH3)(O))", "formula": "BC5H7O2", "face": "Ir(100)", "about": "Part of a network of reactions for the thermal atomic layer deposition of Ir on itself. The slab was cut from the crystal at rev-vdW-DF2's lattice (a = 3.859 Å), and is 7.7 Å thick, with its lowest 60% of atoms held. In rev-vdW-DF2 its surface energy is 22% above that of the lowest face that was tried, (111). In rev-vdW-DF2's tests of this slab with Cl, CO and an adatom, a finer k-mesh than the energies' moved an energy of adsorption by up to 0.009 eV (0.5%), a wider cell (where the site was the same) by 0.02 eV (0.9%), and more held layers by 0.06 eV (3.3%), where the percentages are of those energies' mean size. This face is as it was cut. A real clean Ir(100) takes on a denser, nearly hexagonal top layer, which many adsorbates undo, and which wasn't calculated.", "method": "Plane-wave PAW DFT. rev-vdW-DF2 made the structures and vibrations, from starts that learned potentials proposed, and r²SCAN+rVV10, optB88-vdW and RPBE are single points on those structures. optB88-vdW is close kin to rev-vdW-DF2, so their agreement shows little, and RPBE has no dispersion, so it binds large fragments too weakly. A star marks what is adsorbed. Each fragment is alone in its cell on a clean face, where a film that grows is crowded and rough. Energies are electronic, with no zero-point energy unless they say so. The slab is Ir80, with its lowest 48 atoms held, in a cell of 1.19 nm² by 25 Å, with a dipole correction. Its k-mesh is 2×2 shifted for structures and 3×3 shifted for energies, which are extrapolated from a Gaussian smearing of 0.2 eV. Each energy had a search for lower electronic states. rev-vdW-DF2's also tested for a magnet, and the other methods have spin only where it found one. Free molecules and solids were relaxed in rev-vdW-DF2 too, in cells and meshes of their own, and each method has one cutoff for them and the slab. Atoms count as bonded within 1.22 times the sum of their covalent radii plus 0.1 Å, and hollows of different stacking aren't told apart. Wavenumbers are with the slab held still, so by the reduced mass the stretch of a bond to one of its atoms is too low, by up to about half where that atom is much the lighter.", "search": "The learned potential PET-MAD relaxed 112 starts, which were made by docking it at random sites. It then tried 96 changes to the lowest. Another learned potential relaxed 144 more starts. DFT relaxed 5 of the proposed structures.", "known_errors": ["Against 9 binding energies of H, O and small molecules on Ru, Rh and Ir, derived from measurements, the mean absolute error was 0.33 eV (29% of the mean size) in rev-vdW-DF2, 0.49 (43%) in r²SCAN+rVV10, 0.33 (29%) in optB88-vdW and 0.29 (25%) in RPBE. In rev-vdW-DF2, all of them were too strong. RPBE's error is mostly that of NH₃ and two alkanes, which it binds too weakly or not at all. In rev-vdW-DF2, 7 differences between them of over 0.2 eV (0.61 on average) were 25% off, and 100% had the right sign. So rev-vdW-DF2 missed our pass mark (0.2 eV and 25%, with differences under 50% off and 85% right in sign). Trends between faces are barely tested. No measured case had a halogen, a precursor or a large ligand, or was on Mo or a compound.", "A random 75 early fragments were searched again, about three times as hard and from another seed. In rev-vdW-DF2 that found a state over 0.1 eV lower (3% of a mean formation energy) in 6 of them, by at most 0.8 eV. The larger ones among them had had about 50 to 65 starts on PET-MAD, where later ones have 112."], "first_starts_that_became_something_else_on_PET-MAD": {"cyclo[BC(CH3)(CHC(CH3)(O))O]*": 5, "cyclo[BOC(CH3)CHC(CH3)O]*": 2, "acac* + B*": 1, "cyclo[BC(CH3)(O)CHC(CH3)O]*": 1}, "formation_energy_eV": {"reaction": "BH3(g) + 2 H2O(g) + 5 CH4(g) → BOC(CH3)(CHC(CH3)(O))* + 10 H2(g)", "rev-vdW-DF2": 0.95, "r²SCAN+rVV10": 1.16, "optB88-vdW": 1.08, "RPBE": 3.73, "range": "2.78 eV, 161% of their mean size (0.21 eV without RPBE)", "signs": "agree"}, "in_rev-vdW-DF2": {"bonded": "B to 4 Ir; C to 1 Ir (×2); C to 2 Ir; O to 1 Ir", "bonds_to_the_slab_Å": {"B1–Ir(s)": [2.22, 2.24, 2.26, 2.32], "C3–Ir(s)": [2.11], "C8–Ir(s)": [2.43, 2.44], "C10–Ir(s)": [2.18], "O15–Ir(s)": [2.04]}, "own_bonds_Å": {"B1–O2": 1.41, "O2–C3": 1.44, "C3–C4": 1.5, "C3–C8": 1.47, "C8–C10": 1.48, "C10–C11": 1.52, "C10–O15": 1.36}, "bader_charge_e": -0.2, "bader_charges_e": {"B1": 0.91, "O2": -1.25, "C3": 0.37, "C4": 0.04, "C8": -0.11, "C10": 0.51, "C11": 0.03, "O15": -0.97}, "work_function_eV": {"clean": 5.81, "with_it": 5.19}, "d_band_centre_of_the_bonded_atoms_when_clean_eV": -2.02, "largest_move_of_a_slab_atom_Å": 0.12, "wavenumbers_cm-1": "96 109 134 176 190 225 240 245 279 296 334 343 362 411 442 462 539 555 618 759 814 873 914 972 983 994 1033 1079 1133 1178 1235 1321 1345 1348 1405 1409 1417 1418 2916 2920 2984 2990 3025 3031 3042", "poses_and_their_eV_above_it_on_the_structures_mesh": [["B to 4 Ir; C to 1 Ir (×2); C to 2 Ir; O to 1 Ir", 0.0], ["B to 4 Ir; C to 1 Ir (×3); O to 2 Ir", 0.09], ["B to 4 Ir; C to 1 Ir (×3); O to 1 Ir", 0.2], ["B to 4 Ir; C to 1 Ir (×2); O to 1 Ir", 0.23]], "structure_Å": "B1 0.00 0.00 1.23; O2 -0.43 0.37 2.52; C3 -1.26 1.51 2.21; C4 -0.79 2.72 2.98; H5 -1.41 3.60 2.76; H6 0.26 2.93 2.75; H7 -0.88 2.49 4.06; C8 -2.69 1.21 2.08; H9 -2.94 0.17 2.34; C10 -3.86 2.12 2.10; C11 -4.99 1.73 3.03; H12 -5.92 2.23 2.72; H13 -4.74 2.07 4.05; H14 -5.15 0.65 3.04; O15 -3.69 3.47 2.00; Ir(s) -1.29 1.44 0.10; Ir(s) -1.33 -1.35 0.01; Ir(s) 1.41 1.39 0.02; Ir(s) 1.37 -1.31 0.07; Ir(s) -4.08 1.36 0.07; Ir(s) -4.04 4.12 0.10"}, "run_times": ["a search for a fragment's poses with the learned potential PET-MAD (95 atoms): 798 s on 16 vCPUs (AMD EPYC).", "relaxations with a learned potential, and not DFT (95 atoms): 32 s on one shared H100.", "rev-vdW-DF2 relaxation of a slab, 6 runs (80 to 95 atoms): 58 to 355 s each on 16 vCPUs (AMD EPYC, Intel Xeon).", "rev-vdW-DF2 single point on a slab, with a search for lower electronic states, 4 runs (80 to 95 atoms): 29 to 892 s each on 16 vCPUs (AMD EPYC, Intel Xeon).", "r²SCAN+rVV10 single point on a slab, with a search for lower electronic states, 2 runs (80 to 95 atoms): 193 to 414 s each on 16 vCPUs (AMD EPYC, Intel Xeon).", "optB88-vdW single point on a slab, with a search for lower electronic states, 2 runs (80 to 95 atoms): 49 to 73 s each on 16 vCPUs (AMD EPYC).", "RPBE single point on a slab, with a search for lower electronic states, 2 runs (80 to 95 atoms): 56 to 69 s each on 16 vCPUs (AMD EPYC).", "rev-vdW-DF2 force constants of an adsorbate by finite differences in the DFT code, 3 runs (95 atoms): 743 to 2,537 s each on 16 vCPUs (Intel Xeon)."]}